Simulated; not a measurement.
{"formula": "BaSrCa2Ni", "space_group": "P4/mmm", "property": "orbital make-up of the electronic states", "method": {"name": "r²SCAN, with Löwdin's projections of the states", "program": "our DFT code", "known_error": "In our tests on 61 crystals, our DFT code and VASP agreed within 0.05 eV on a centre and 1 point on a share nine times in ten, but another choice of orbitals often changes a share by 10 to 60% of itself, and typically moves a centre by 0.1 eV, or by 0.3 for an early metal's d and 0.7 for a metal's p."}, "notes": ["Our DFT code projects the states on free atoms' orbitals, made orthogonal by Löwdin's method, and our own script averages over energy, so counts and shares are approximate.", "A shell's centre is the mean energy of the middle 80% of its filled states, over all its element's atoms, and its marks are the means around their 10% and 90% points. Its count includes its share of the bonds, so a formally empty shell has one too.", "Energies are from the Fermi level, and states are counted down to −12 eV, or −17 for Ba 5p. A shell may have gaps between its marks, so its centre is a mean and needn't be a level. Weight in a distant band can pull a mark far out, and the centre too.", "Densities of states are of both spins, and are converged to about 5%, except beside narrow peaks and in dips. Those at the Fermi level are averaged over about 0.1 eV, so beside a steep edge they take in its tail.", "The rest of the states lies in shells that aren't named, such as most elements' outer s, or in no orbital, as between the atoms. Most metals' empty p shells aren't projected on, so their neighbours' counts and shares take in part of that weight.", "The empty d shells of Ba, Sr and Ca are projected on for the shares, and not for the counts.", "The d shells of Ba, Sr and Ca are wide enough to take in part of the neighbours' states, so their weight at the Fermi level can be too high.", "These states are calculated without spin–orbit coupling, which would split Ba 5p."], "values": {"filled_shells": {"Ba 5p": {"electrons_per_atom": 6.0, "centre_eV": -13.89, "lower_mark_eV": -13.9, "upper_mark_eV": -13.8}, "Ni 3d": {"electrons_per_atom": 9.2, "centre_eV": -1.4, "lower_mark_eV": -1.5, "upper_mark_eV": -1.1}}, "states_at_the_fermi_level_per_eV_per_atom": 0.72, "mean_states_per_eV_per_atom_in_ranges_from_the_fermi_level": {"−1.5 to 0 eV": 1.62, "−0.3 to 0 eV": 0.74, "0 to 0.3 eV": 0.7, "0 to 1.5 eV": 1.27}, "shares_at_the_fermi_level_percent": {"Sr 4d": 25, "Ba 5d": 24, "Ca 3d": 20, "Ni 3d": 6, "the rest": 25}, "states_at_the_fermi_level_per_eV_per_atom_of_its_element": {"Ba 5d": 0.88, "Sr 4d": 0.9, "Ca 3d": 0.36, "Ni 3d": 0.2}}, "structure": {"cell": {"a": 5.772, "c": 6.021}, "sites": [["Ba", "1a", 0, 0, 0], ["Sr", "1c", 0.5, 0.5, 0], ["Ca", "2e", 0, 0.5, 0.5], ["Ni", "1b", 0, 0, 0.5]], "relaxed_in": "r²SCAN", "starting_structure": "a calculated one from the Alexandria database"}, "ground_state": {"method": "r²SCAN", "program": "our DFT code", "energy_above_hull_meV_per_atom": 88, "magnetic_order": "none"}, "notes_on_the_results": {"notes": ["Within 1.5 eV of the Fermi level the density of states, per eV and atom and averaged over about 0.1 eV, is highest (6.28) at −1.45 eV. It stays above half of that from −1.58 to −1.27 eV, which reaches beyond those 1.5 eV. Within 1.5 eV of the Fermi level it is lowest (0.57) at −1.00 eV."]}, "run_times": {"this_property": ["Our DFT code, r²SCAN single point with density of states, 2 runs (5 atoms, 6×6×6 k-mesh, 1,584-point k-mesh for the density of states): 66 to 67 s each on 4 vCPUs (Intel Xeon).", "Of these, the runs added for the analysis of the shells (methods run: r²SCAN) used 4.4 vCPU-minutes.", "Of these, the runs added for the analysis of the Fermi level (methods run: r²SCAN) used 4.5 vCPU-minutes.", "A calculation may also rest on runs that weren't added for it."]}}